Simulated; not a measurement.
{"material": "amorphous Ge₃₆As₂₆Se₃₈", "family": "selector and phase-change alloys", "design": {"base": "As", "second": "Ge", "second_percent": 36, "third": "Se", "third_percent": 38, "fourth": null, "fourth_percent": 0}, "nominal_atomic_percent": {"As": 26.0, "Ge": 36.0, "Se": 38.0}, "method": "One cell of this glass, which learned potentials quenched from the melt and DFT then relaxed. One cell's values scatter about the glass's. The melts were cooled under a load, which was chosen to bring six trial glasses near their measured densities. So fast a quench leaves more disorder than a real glass has, and the composition may really crystallise or unmix. VASP then calculated the cells in r²SCAN+rVV10 at one k-point, without spin. A cell counts as relaxed if no force is over 0.15 eV/Å. A learned potential proposes how the ions follow a strain or a field, and directions in which it slides are pinned. That can leave one cell's modulus a fifth too high. The moduli are Voigt's averages, an upper bound. Neighbours are counted within 0.4 Å of the sum of their covalent radii but not across four-membered rings, and their means are over the atoms. The mean bond length averages each kind of bond's median. The formation energy is from the elements' crystals and molecules, whose runs had their own cutoff and k-meshes, with no correction. The electrons' responses are plain r²SCAN's. The spectrum is of independent electrons on a finer mesh, with the empty bands raised by HSE06's shift. Tauc's line is fitted where α is 100,000 to 400,000 per cm. The index is at 1550 nm, from that spectrum alone. The index leaves out the defects' absorption, below the Tauc gap or under 0.25 eV in r²SCAN. A nearly gapless cell's index can be a fifth from the others'.", "check_against_measurements": {"summary": "Against measurements on chalcogenide films and glasses, this method's mean error, and its root-mean-square error in a change, were: density 3% low and 4% (32 cases, and 1 with no value); Young's modulus 14% low and 20% (32 cases); index 7% high and 11% (18 cases); dielectric constant κ 4% high and 24% (8 cases, and 2 with no value); Tauc gap 22% low and 29% (27 cases). Over amorphous materials of all sorts, they were 1% high and 2% for 50 bond lengths, and 1% high and 13% for 53 coordination numbers. Between like materials the Tauc gap did no better than predicting no change. There were too few cases to judge dielectric constant κ. No formation energy or thermal conductivity was compared.", "properties": {"density": {"bar": "met", "least_change_taken_as_resolved": "10%"}, "Young's modulus": {"bar": "missed, with an error in a change of 20%, against a bar of 13% and 44% for predicting no change", "least_change_taken_as_resolved": "22%"}, "refractive index": {"bar": "missed, with an error in a change of 11%, against a bar of 3.5% and 22% for predicting no change", "least_change_taken_as_resolved": "13%"}, "mean bond length": {"bar": "missed, with an error in a change of 2.7% among films, against a bar of 2% and 22% for predicting no change", "least_change_taken_as_resolved": "4%"}, "mean coordination number": {"bar": "missed, with an error in a change of 13% (15% among films), against a bar of 10% and 69% for predicting no change", "least_change_taken_as_resolved": "17%"}}, "failed": {"Tauc gap, between like materials": "an error in a change of 29%, against a bar of 9% and 24% for predicting no change"}}, "atoms_in_the_cell": {"As": 26, "Ge": 36, "Se": 38}, "density_g_per_cm3": 4.691, "youngs_modulus_gpa": 36.955, "mean_coordination": 3.0, "mean_bond_length_angstrom": 2.437, "formation_energy_ev_per_atom": -0.067, "bulk_modulus_gpa": 23.326, "shear_modulus_gpa": 14.95, "failures": [], "structure_from_the_learned_potential": {"cubic_cell_side_angstrom": 13.858, "positions_angstrom": {"As": [[4.781, 11.689, 12.117], [7.574, 5.575, 1.04], [1.443, 4.603, 13.8], [10.949, 8.323, 7.144], [10.287, 9.854, 10.636], [5.251, 12.696, 5.834], [7.99, 10.196, 0.633], [13.194, 8.808, 7.952], [3.406, 12.893, 2.051], [0.558, 1.487, 0.577], [2.488, 3.687, 3.672], [5.926, 0.888, 7.087], [12.423, 2.178, 13.202], [8.521, 6.769, 12.949], [7.902, 1.847, 5.883], [0.049, 3.692, 11.96], [10.719, 5.859, 13.646], [1.105, 7.006, 0.244], [9.834, 11.855, 6.73], [7.449, 8.44, 2.271], [9.342, 3.447, 11.953], [11.985, 12.506, 7.655], [7.837, 5.23, 11.161], [12.526, 4.473, 2.894], [9.142, 8.544, 8.852], [11.343, 7.926, 0.927]], "Ge": [[0.187, 13.668, 11.509], [2.517, 1.596, 6.648], [10.663, 5.997, 6.236], [9.474, 6.23, 9.66], [5.151, 6.093, 0.867], [4.376, 9.388, 3.198], [12.148, 10.636, 9.198], [11.313, 3.682, 0.974], [7.969, 3.309, 0.157], [4.974, 9.023, 9.486], [3.533, 5.524, 9.688], [12.449, 5.653, 11.877], [8.707, 1.715, 10.31], [13.162, 10.608, 13.103], [8.877, 11.925, 10.383], [7.236, 11.967, 2.33], [13.591, 13.116, 1.181], [4.8, 6.836, 6.604], [1.527, 2.162, 8.842], [4.317, 6.898, 3.074], [13.581, 10.875, 6.304], [6.061, 9.679, 12.932], [2.079, 12.168, 3.95], [5.387, 13.304, 3.429], [2.172, 6.156, 4.095], [0.705, 3.459, 2.021], [6.243, 1.667, 0.719], [2.782, 13.095, 6.103], [9.197, 2.556, 7.9], [9.436, 13.853, 5.268], [3.867, 4.228, 13.505], [9.838, 7.955, 2.862], [11.612, 2.483, 7.104], [9.389, 9.581, 5.612], [13.165, 6.649, 1.932], [6.908, 12.824, 11.747]], "Se": [[3.969, 1.853, 0.067], [9.373, 12.891, 3.084], [2.782, 10.017, 4.779], [6.638, 9.938, 4.036], [10.298, 13.83, 10.654], [11.062, 9.706, 3.83], [13.644, 12.056, 3.332], [0.964, 2.516, 5.098], [2.447, 6.783, 6.373], [2.976, 7.819, 10.03], [5.49, 5.408, 8.358], [2.338, 0.81, 10.604], [11.624, 12.451, 0.089], [9.47, 2.531, 1.839], [13.023, 1.656, 8.888], [11.722, 5.444, 9.661], [4.412, 7.981, 13.459], [0.276, 7.63, 3.844], [5.913, 6.096, 4.641], [0.035, 7.51, 12.017], [8.786, 5.033, 7.579], [0.059, 11.191, 10.698], [12.558, 4.615, 6.427], [11.564, 1.131, 5.105], [7.583, 13.588, 0.104], [4.346, 11.296, 9.808], [9.617, 5.896, 4.109], [6.911, 8.687, 10.873], [6.445, 0.993, 10.602], [4.488, 4.018, 11.246], [6.184, 1.667, 3.098], [3.9, 10.663, 1.259], [7.921, 12.019, 8.174], [5.619, 8.998, 7.211], [4.544, 2.675, 6.208], [1.305, 12.194, 13.427], [1.627, 11.795, 7.699], [1.476, 4.598, 8.951]]}}, "structure_relaxed_by_dft": {"cubic_cell_side_angstrom": 13.885, "positions_angstrom": {"As": [[4.798, 11.437, 12.151], [7.505, 5.538, 0.758], [1.403, 4.558, 13.649], [10.827, 8.759, 6.882], [10.305, 9.683, 10.72], [5.322, 12.882, 6.1], [8.078, 9.787, 0.259], [13.117, 9.028, 7.71], [3.579, 12.961, 2.3], [0.512, 1.431, 0.525], [2.514, 3.618, 3.552], [5.868, 1.1, 7.32], [12.344, 2.059, 13.216], [8.45, 6.628, 12.626], [7.857, 2.062, 6.132], [13.781, 3.53, 11.828], [10.663, 5.799, 13.527], [1.103, 6.948, 0.12], [10.012, 12.226, 7.07], [7.54, 8.347, 2.058], [9.407, 3.201, 11.84], [12.11, 12.713, 8.198], [8.002, 4.946, 10.842], [12.594, 4.476, 2.737], [9.133, 8.705, 8.772], [11.344, 7.909, 0.712]], "Ge": [[0.151, 13.524, 11.585], [2.347, 1.622, 6.65], [10.682, 6.414, 6.05], [9.477, 6.338, 9.39], [5.082, 6.02, 0.74], [4.463, 9.408, 3.266], [12.207, 10.584, 9.384], [11.287, 3.666, 0.883], [7.974, 3.194, 13.878], [4.903, 8.908, 9.397], [3.6, 5.47, 9.683], [12.365, 5.564, 11.75], [8.856, 1.309, 10.201], [13.34, 10.553, 13.374], [8.959, 11.771, 10.666], [7.376, 11.821, 2.569], [13.693, 13.105, 1.371], [4.807, 6.73, 6.527], [1.308, 2.147, 8.865], [4.396, 6.899, 2.983], [13.477, 11.304, 6.499], [6.071, 9.384, 12.821], [2.198, 12.178, 4.131], [5.638, 13.311, 3.654], [2.243, 6.104, 3.95], [0.736, 3.447, 1.873], [6.27, 1.563, 0.709], [2.84, 13.136, 6.276], [8.928, 3.044, 8.205], [9.484, 0.311, 5.686], [3.841, 4.136, 13.445], [9.913, 8.06, 2.712], [11.364, 2.943, 7.287], [9.452, 10.493, 5.162], [13.168, 6.664, 1.794], [6.912, 12.659, 11.902]], "Se": [[3.998, 1.779, 13.881], [9.437, 12.826, 3.689], [2.81, 9.972, 4.844], [6.701, 9.784, 4.168], [10.376, 13.567, 11.224], [11.283, 9.743, 3.616], [13.741, 12.25, 3.657], [0.898, 2.602, 5.001], [2.451, 6.578, 6.275], [2.91, 7.733, 9.966], [5.57, 5.422, 8.36], [2.216, 0.764, 10.554], [11.729, 12.333, 0.288], [9.409, 2.625, 1.85], [12.787, 2.146, 9.175], [11.812, 5.836, 9.48], [4.256, 7.946, 13.469], [0.331, 7.582, 3.722], [5.938, 5.997, 4.579], [13.856, 7.407, 11.958], [8.736, 5.623, 7.187], [0.151, 11.006, 10.903], [12.497, 4.906, 6.391], [11.571, 1.433, 5.4], [7.484, 13.413, 0.249], [4.449, 11.201, 9.794], [9.827, 5.981, 3.872], [6.78, 8.337, 10.778], [6.492, 0.787, 10.777], [4.621, 3.986, 11.24], [6.253, 1.723, 3.082], [4.073, 10.796, 1.369], [8.053, 12.055, 8.435], [5.553, 8.925, 7.123], [4.384, 2.745, 6.277], [1.387, 12.244, 13.541], [1.633, 11.818, 7.841], [1.489, 4.582, 9.083]]}}, "run_times": ["melt and quench on a learned NEP in LAMMPS, and an anneal on PET-MAD-S 1.6, 6 runs (100 atoms): 1,165 to 1,392 s each on 4 vCPUs (AMD EPYC).", "r²SCAN+rVV10 relaxation in VASP, 6 runs (100 atoms): 890 to 1,498 s each on 16 vCPUs (AMD EPYC).", "r²SCAN response to a field in VASP, 4 runs (100 atoms): 1,472 to 3,930 s each on 16 vCPUs (AMD EPYC).", "r²SCAN+rVV10 force constants in VASP, 4 runs (100 atoms): 526 to 707 s each on 16 vCPUs (AMD EPYC).", "r²SCAN+rVV10 elastic constants in VASP, 6 runs (100 atoms): 828 to 1,061 s each on 16 vCPUs (AMD EPYC).", "HSE06 levels in VASP, 4 runs (100 atoms): 177 to 245 s each on 16 vCPUs (AMD EPYC).", "r²SCAN optical spectrum in VASP, 4 runs (100 atoms): 575 to 694 s each on 16 vCPUs (AMD EPYC)."]}